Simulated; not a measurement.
{"step": "Ni(CH2CHCH2)2* → Ni(CH2CHCH2)(CH2CHCH)* + H*", "covered_by": "CH3*, 6 in the cell, or 6.4 a nm²", "face": "NiAl(110)", "about": "Part of a network of reactions for the thermal atomic layer deposition of NiAl on itself. The slab was cut from the crystal at rev-vdW-DF2's lattice (a = 2.881 Å), and is 6.2 Å thick, with its lowest 50% of atoms held and Al and Ni outermost. In rev-vdW-DF2 it had the lowest surface energy of 8 endings of 5 low-index faces that aren't polar, each in its smallest cell, at chemical potentials midway between those of the film's equilibria with its two neighbouring solids. In rev-vdW-DF2's tests of this slab with Cl, CO and an adatom, a finer k-mesh than the energies' moved an energy of adsorption by up to 0.02 eV (1.2%), a wider cell (where the site was the same) by 0.01 eV (1.1%), and more held layers by 0.04 eV (2.9%), where the percentages are of those energies' mean size.", "method": "Plane-wave PAW DFT in our DFT code. rev-vdW-DF2 made the structures and vibrations, from starts that learned potentials proposed, and r²SCAN+rVV10, optB88-vdW and RPBE are single points on those structures. optB88-vdW is close kin to rev-vdW-DF2, so their agreement shows little. RPBE has no dispersion, so it binds large fragments too weakly, to the slab and to each other. A star marks what is adsorbed. Energies are electronic, with no zero-point energy unless they say so. PET-MAD ran with D3 dispersion. The slab is Al32Ni32, with its lowest 32 atoms held, in a cell of 0.94 nm² by 25 Å, with a dipole correction. Its k-mesh is 2×2 shifted for structures and 3×3 for energies, which are extrapolated from a Gaussian smearing of 0.2 eV. Each energy had a search for lower electronic states. rev-vdW-DF2's also tested for a magnet, and the other methods have spin only where it found one. In a bond or a structure the slab's atoms are marked (s) and the layer's (l), and z is from the slab's highest atom under the layer alone. Atoms count as bonded within 1.22 times the sum of their covalent radii plus 0.1 Å, and hollows of different stacking aren't told apart. Wavenumbers are with the slab held still, so by the reduced mass the stretch of a bond to one of its atoms is too low, by up to about half where that atom is much the lighter. The layer is held still too, so the stretch of a heavy atom's bond to one of its light atoms can be several times too low. The layer's copies are spectators, and whatever the equation names is added to them. Every structure has that same count, which stay whole on the slab but are arranged anew, and its energy is taken against the layer alone, as its own search arranged it, which needn't be the lowest way. What is added can squeeze the spectators into the rest of a small cell, which can cost more than on a wide face at this coverage. Only a metal atom that is added, bare or in a complex, may bond to spectators, and not if one of its ligands is their like. Any other bond to one counts as another species, and so as another step. Whether such a layer would form, or last at a process's temperature, isn't tested here. Each reactant and product is at its lowest found, in a cell of its own with the whole layer. But Ni(CH2CHCH2)2* was sought by landing the free molecule, so a lower form may lie behind a barrier. A path may pass through such a form, and the values still count from the given one.", "the_layer_alone_in_rev-vdW-DF2": {"copies_by_their_bonds": {"C to 1 Al and 2 Ni": 4, "C to 1 Al": 2}}, "search": "The learned potential PET-MAD began 18 scans and 40 guesses with the bonds half made, tried tops in 64 further arrangements of the spectators, and refined the lowest. Another search began from a low pose of Ni(CH2CHCH2)2* that DFT had relaxed. DFT tried only the lowest few paths, and a lower one may exist. Moves between sites, of the spectators too, are taken to be faster than the step.", "known_errors": ["Against 15 barriers of small molecules on Ru, Rh, Ir and NiAl, derived from measurements (three are those of functionals that match molecular beams, one of them RPBE), the mean absolute error was 0.41 eV (46% of the mean size) in rev-vdW-DF2, 0.50 (55%) in r²SCAN+rVV10, 0.35 (39%) in optB88-vdW and 0.16 (18%) in RPBE. On average rev-vdW-DF2 put the 7 from the gas 0.56 eV (77%) too low, the 5 splittings on the surface 0.29 eV (31%) too low and the 3 recombinations 0.28 eV (22%) too high. In rev-vdW-DF2, 29 differences between them of over 0.2 eV (0.87 on average) were 58% off, and 86% had the right sign. So rev-vdW-DF2 missed our pass mark (0.2 eV and 25%, with differences under 50% off and 85% right in sign). RPBE met it. Trends between faces are barely tested. No measured case had a halogen, a precursor or a large ligand, or was on Mo or a silicide.", "In all 26 whole reactions that were checked against tabulated enthalpies (of metal halides, carbonyls and RuO₄), all four methods put the way from the gaseous precursor to the film too far uphill, by a mean 1.6 to 1.9 eV a molecule (47% to 57% of the mean size). Their spread doesn't show this error, and how it's shared among the steps is unknown.", "That check is of clean faces. Among spectators only two values were checked, water's binding among O on Ru and CO's barrier to burning among O on Rh (with 0.44 of a layer, against the measured 0.5), and the mean absolute error was 0.18 eV (20% of the mean size) in rev-vdW-DF2, 0.33 (37%) in r²SCAN+rVV10, 0.18 (21%) in optB88-vdW and 0.27 (30%) in RPBE. These are too few for a pass.", "A lower arrangement may exist. A fragment that is no step's reactant has seldom had such a start.", "Of 161 random states and tops on covered faces, a search twice as long from another seed found one lower by over 0.1 eV for 29 (18%), by 1.12 eV at most, and only a higher one for 25. It found one for 1 of the 2 that had none.", "In 14 random cases with no spin in the narrower cells, VASP's r²SCAN+rVV10 gave the saddles' heights over their two ends within 0.008 eV of this program's on average (1.0% of their mean size), and 0.04 eV at worst."], "outcome": "The top is a saddle that was converged on DFT's forces, with a negative curvature along its mode. DFT relaxations from its two sides gave the structures before and after it. Those could stop at 0.05 eV/Å, so either may be a shelf and no true minimum.", "top_above_the_reactants_eV": {"covered": {"rev-vdW-DF2": 1.21, "r²SCAN+rVV10": 1.13, "optB88-vdW": 1.32, "RPBE": 2.43, "range": "1.30 eV, 85% of their mean size (0.19 eV without RPBE)"}, "clean": {"rev-vdW-DF2": 0.64, "r²SCAN+rVV10": 0.57, "optB88-vdW": 0.77, "RPBE": 0.75}}, "top_above_the_free_molecule_eV": {"covered": {"rev-vdW-DF2": 0.62, "r²SCAN+rVV10": 0.53, "optB88-vdW": 0.53, "RPBE": 2.78, "range": "2.25 eV, 202% of their mean size (0.09 eV without RPBE)", "signs": "agree"}, "clean": {"rev-vdW-DF2": -0.32, "r²SCAN+rVV10": -0.53, "optB88-vdW": -0.22, "RPBE": 1.31}}, "rise_of_the_top_from_the_clean_face_eV": {"rev-vdW-DF2": 0.94, "r²SCAN+rVV10": 1.05, "optB88-vdW": 0.75, "RPBE": 1.47, "range": "0.72 eV, 68% of their mean size (0.30 eV without RPBE)", "signs": "agree"}, "rates": {"about": "By transition-state theory, at kT/h over the highest in free energy of the top and the two sides, with no tunnelling, diffusion or count of equivalent paths. Where two fragments meet, a constant is per site, and is to be multiplied by both coverages. The adsorbate's atoms vibrate harmonically on a rigid slab, with imaginary modes and those under 50 cm⁻¹ raised to that, which understates the entropy of what is loosely bound. They leave out the layer's own vibrations and the entropy of its arrangements. The products apart have no energy here, so no rise to them is counted.", "°C": [200, 300, 400], "forward": {"rev-vdW-DF2_zero_point_change_to_the_top_eV": -0.15, "rev-vdW-DF2_prefactor_over_the_top_at_300_°C_per_s": "2.6e+11", "log10_rate_constant_per_s": {"rev-vdW-DF2": [0.2, 2.2, 3.6], "r²SCAN+rVV10": [0.9, 2.8, 4.1], "optB88-vdW": [-1.1, 1.2, 2.7], "RPBE": [-12.9, -8.6, -5.6], "range": [13.8, 11.4, 9.7], "range_without_RPBE": [2.0, 1.6, 1.4]}}, "from_the_gas": {"about": "Of an ideal gas that is trapped at every collision, and then either leaves or takes this step, on 15 sites a nm². It assumes a free way to where the path begins, which may be a ready hole in the layer, so the real chance may be orders of magnitude lower.", "collisions_per_site_and_s_at_10_Pa": [6800.0, 6200.0, 5700.0], "log10_chance_per_collision_if_the_way_in_is_free": {"rev-vdW-DF2": [-10.5, -9.4, -8.6], "r²SCAN+rVV10": [-9.6, -8.6, -7.9], "optB88-vdW": [-9.5, -8.6, -7.9], "RPBE": [-33.5, -28.4, -24.8], "range": [24.0, 19.8, 16.9], "range_without_RPBE": [1.0, 0.8, 0.7]}}}, "in_rev-vdW-DF2": {"apart": {"Ni(CH2CHCH2)2*": "it lies clear of the slab"}, "along_the_path": {"before": {"eV_against_the_top_on_the_structures_mesh": -0.58, "parting_C15–H16_Å": 1.12, "bonded": "Ni to 2 Al and 2 Ni; C to 1 Al (×2)"}, "top": {"eV_against_the_top_on_the_structures_mesh": 0.0, "parting_C15–H16_Å": 1.68, "bonded": "Ni to 2 Al and 2 Ni; C to 1 Al; H to 1 Al and 1 Ni"}, "after": {"eV_against_the_top_on_the_structures_mesh": -0.66, "parting_C15–H16_Å": 2.93, "bonded": "Ni to 2 Al and 2 Ni; C to 1 Al; H to 2 Ni"}}, "at_the_top": {"bonds_to_the_slab_Å": {"Ni1–Ni(s)": [2.62, 2.67], "Ni1–Al(s)": [2.63, 2.88], "C15–Al(s)": [2.23], "H16–Ni(s)": [1.71], "H16–Al(s)": [1.78]}, "own_bonds_Å": {"Ni1–C2": 2.07, "Ni1–C5": 2.0, "C2–C5": 1.4, "Ni1–C7": 2.15, "C5–C7": 1.42, "C10–C13": 1.35, "Ni1–C15": 1.96, "C13–C15": 1.47}, "bader_charge_e": -0.89, "bader_charges_e": {"Ni1": 0.27, "C2": -0.11, "C5": -0.08, "C7": -0.3, "C10": -0.07, "C13": -0.03, "C15": -0.51}, "work_function_eV": {"the_layer_alone": 3.91, "with_it": 3.68}, "wavenumbers_cm-1": "791i 70 80 102 124 134 145 169 195 213 229 277 299 363 401 419 478 530 614 687 706 746 865 878 908 929 941 943 950 988 1009 1056 1174 1189 1223 1295 1367 1371 1394 1439 1491 1589 2949 2998 3018 3025 3047 3061 3129 3139 3144", "to_the_nearest_spectators_Å": ["H8–H(l) 1.92", "H9–H(l) 1.94", "Ni1–H(l) 2.18"], "structure_Å": "Ni1 0.00 0.00 1.74; C2 -0.32 -0.26 3.77; H3 -1.05 -1.08 3.76; H4 0.52 -0.38 4.45; C5 -0.70 1.01 3.32; H6 -0.11 1.89 3.60; C7 -1.74 1.11 2.35; H8 -2.52 0.34 2.42; H9 -2.13 2.10 2.12; C10 2.95 -0.02 3.67; H11 3.81 -0.06 4.35; H12 2.42 0.93 3.60; C13 2.57 -1.11 2.99; H14 3.14 -2.03 3.17; C15 1.46 -1.28 2.04; H16 2.30 -2.17 0.89; H17 0.96 -2.24 2.25; Al(s) -1.68 1.26 -0.23; Al(s) 1.54 -0.96 -0.16; Ni(s) 0.77 1.37 -0.42; Ni(s) -0.90 -1.05 -0.48; Ni(s) 2.41 -3.29 -0.40; H(l) -3.84 -0.90 1.78; H(l) -2.26 3.96 1.57; H(l) 1.22 1.81 1.64"}}, "notes": ["Ni(CH2CHCH2)2* is bound differently on the clean face (Ni to 2 Al and 2 Ni; C to 1 Al (×2)), so the two faces' values are of unlike states.", "The two faces' tops are bound in unlike ways, so their difference includes a change of path.", "In RPBE the reactant lies above the free molecule at this structure, so barriers and rates from that state mean little there."], "run_times": ["a search for a fragment's layers with the learned potential PET-MAD (128 atoms): 3,520 s on 16 vCPUs (AMD EPYC).", "anneals by molecular dynamics, and relaxations with a learned potential, and not DFT (88 atoms): 112 s on one shared H100.", "relaxations with a learned potential, and not DFT (88 atoms): 1 s on one shared H100.", "rev-vdW-DF2 relaxation of a slab in our DFT code, 5 runs (88 atoms): 38 to 121 s each on 16 vCPUs (AMD EPYC, Intel Xeon).", "rev-vdW-DF2 single point on a slab in our DFT code, with a search for lower electronic states, 4 runs (88 to 105 atoms): 25 to 285 s each on 16 vCPUs (AMD EPYC, Intel Xeon).", "a search for a fragment's poses with the learned potential PET-MAD (81 atoms): 449 s on 16 vCPUs (AMD EPYC).", "a search for a step's saddles with the learned potential PET-MAD, 3 runs (81 to 105 atoms): 453 to 1,653 s each on 16 vCPUs (AMD EPYC, Intel Xeon).", "a search for a fragment's poses among spectators with the learned potential PET-MAD (105 atoms): 1,064 s on 16 vCPUs (Intel Xeon).", "rev-vdW-DF2 search for a saddle and its ends in our DFT code, with the learned potential PET-MAD choosing the steps, 2 runs (105 atoms): 623 to 1,041 s each on 16 vCPUs (AMD EPYC, Intel Xeon).", "r²SCAN+rVV10 single point on a slab in our DFT code, with a search for lower electronic states, 2 runs (88 to 105 atoms): 185 to 228 s each on 16 vCPUs (Intel Xeon).", "optB88-vdW single point on a slab in our DFT code, with a search for lower electronic states, 2 runs (88 to 105 atoms): 58 to 112 s each on 16 vCPUs (Intel Xeon).", "RPBE single point on a slab in our DFT code, with a search for lower electronic states, 2 runs (88 to 105 atoms): 23 to 46 s each on 16 vCPUs (AMD EPYC, Intel Xeon).", "rev-vdW-DF2 force constants of an adsorbate by finite differences in our DFT code, 3 runs (105 atoms): 341 to 567 s each on 16 vCPUs (AMD EPYC, Intel Xeon)."]}